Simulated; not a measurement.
{"formula": "ZrCrIn5", "space_group": "P4/mmm", "property": "Bader charges", "method": {"name": "r²SCAN, with Bader's analysis of the density", "program": "our DFT code", "known_error": "In our tests on over 100 crystals, our DFT code's and VASP's mean charges of an element differed by 0.01 e in the median, and by about 0.3 e at most, in perchlorates, where our DFT code's match a calculation with all the electrons."}, "notes": ["Sites are numbered by element in the order of the structure's list, and are given only where an element's atoms differ by 0.05 e or more.", "A Bader charge is not an oxidation state: in a salt it's usually smaller, and in an alloy it also counts how the atoms share the space.", "Our own script averages the atoms' charges, and gives any maximum of the density on a bond between two like atoms of a non-metal or metalloid to those atoms.", "Electrons between the atoms, as in an electride, count as an atom's unless the density has a maximum there.", "The remaining notes are on the crystal's structure and ground state.", "r²SCAN puts the magnetic metals Cr, Fe and Co too low in energy beside many of their compounds, so one that has been made can seem unstable, most of all where that element is among its competing phases.", "r²SCAN can give a metal moments that are too large, or that the real one lacks, and can choose the wrong order."], "values": {"mean_charges_e": {"Zr": 1.19, "Cr": 0.42, "In": -0.32}, "charges_of_unlike_sites_e": {"In1": -0.45, "In2": -0.29}, "mean_basin_volumes_Å3": {"Zr": 17.9, "Cr": 14.5, "In": 24.9}}, "structure": {"cell": {"a": 4.51, "c": 7.716}, "sites": [["Zr", "1a", 0, 0, 0], ["Cr", "1b", 0, 0, 0.5], ["In", "1c", 0.5, 0.5, 0], ["In", "4i", 0, 0.5, 0.2903]], "relaxed_in": "r²SCAN", "starting_structure": "a guess, made by putting other elements into a known structure and scaling its cell"}, "ground_state": {"method": "r²SCAN", "program": "our DFT code", "energy_above_hull_meV_per_atom": 77, "magnetic_order": "antiferromagnetic"}, "run_times": {"this_property": ["Our DFT code, r²SCAN single point with Bader charges (14 atoms, 288 k-points, spin-polarised): 32 s on 16 vCPUs (AMD EPYC)."]}}